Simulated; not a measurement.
{"material": "monolayer α-In₂Se₃ (octahedral In down) on Ru(0001)", "family": "contacts to monolayer semiconductors", "design": {"channel": "octa-down-In2Se3", "contact": "Ru", "face": null}, "system": "monolayer α-In₂Se₃ (octahedral In down) on Ru(0001)", "channel": "α-In₂Se₃ (octahedral In down)", "contact": "Ru", "contact_structure": "hcp", "contact_face": "(0001)", "method": "One unstrained sheet on a slab of the contact, relaxed in r²SCAN+rVV10 by our DFT code, with 0.1 eV of Gaussian smearing, from a structure that the learned potential PET-MAD had chosen and relaxed. The free sheet's HSE06 band edges, with spin–orbit shifts from r²SCAN in VASP, are placed by the electrostatic potential at the sheet's innermost atoms. The values are the cells' weighted mean.", "check_against_measurements": {"summary": "Against published spectra of 18 monolayers on clean conductors (such as those of Bruix et al.), hole barriers were 0.20 eV off (root mean square, and 0.64 at worst), and the change from one channel to another 0.13 eV off, while three monolayer transistors' electron barriers (Xing et al. and Liu et al.) were 0.16 to 0.63 eV under the calculated ones. The change from one contact to another is much less sure: in those spectra it was 0.23 eV off, no better than predicting no change (0.20), and in devices, mostly of thicker flakes that were calculated as one sheet, it was 0.34 eV off against 0.42, a gain that rests on one laboratory's series, with only 5 of 14 large calculated changes measured at half their size or more. One more measured contact gave no result, as its relaxation didn't settle. A later comparison, with one spectrum each of MoSSe, WSSe, PtTe₂, phosphorene, arsenene and PbI₂ (such as that of Sakano et al.), was worse: their hole barriers were 0.38 eV off (0.73 for phosphorene), and a change of channel 0.41 eV, against 0.73 for predicting none. Beyond those, only the dichalcogenides of Mo and W, PtSe₂, InSe and GaSe were compared. The other properties, the metallic compounds and most of the other contacts weren't.", "properties": {"electron barrier": {"bar": "missed, with an error of 0.23 eV in a change of contact in spectra, against 0.20 for predicting no change, though it met the bar in devices and, over all the spectra, for a change of channel", "least_change_taken_as_resolved": "0.45 eV"}, "hole barrier": {"bar": "missed, with an error of 0.23 eV in a change of contact in spectra, against 0.20 for predicting no change, though it met the bar in devices and, over all the spectra, for a change of channel", "least_change_taken_as_resolved": "0.45 eV"}}, "failed": {"a barrier's change between two contacts, against spectra": "an error in a change of 0.23 eV, against a bar of 0.40 and 0.20 for predicting no change, though it beat that against devices"}}, "limits": "This is an ideal, clean and static contact to an undoped sheet, unlike a metal that is evaporated straight onto one. The free sheet's edges are moved rigidly, which leaves out the contact's screening of the gap and the mixing of their states. Barriers read from transistors can be far lower. Only pure Fe, Co and Ni have spin, and no charge density wave is looked for, though a contact's free top layer can relax into one. The sheet can shift one thin slab's work function by up to about 0.3 eV.", "notes": ["its edges are moved with the potential at its middle, so once carriers enter a band that lies on one side, the barriers can be off by about 0.3 eV"], "caution": "Some of these results are doubtful; see the notes after them.", "definitions": "The electron barrier is the sheet's conduction edge less the Fermi level, and the hole barrier the Fermi level less its valence edge. The spacing is between the two facing planes of atoms. The work of separation parts the two without letting either relax.", "free_sheet": {"structure": "α", "lattice_A": [4.028, 4.028], "ionisation_energy_eV": 6.893, "electron_affinity_eV": 5.355}, "values": {"electron_barrier_eV": -0.319, "hole_barrier_eV": 1.857, "work_function_of_slab_underside_eV": 5.17, "vacuum_level_change_on_adding_sheet_eV": -1.095, "rigid_work_of_separation_J_per_m2": 2.069, "spacing_between_outer_planes_A": 2.22}, "cells": [{"contact_thickness": "5 planes", "contact_strains": [-0.0041, -0.0041], "area_A2": 56.2, "weight": 0.5, "values": {"electron_barrier_eV": -0.31, "hole_barrier_eV": 1.848, "work_function_of_slab_underside_eV": 5.13, "vacuum_level_change_on_adding_sheet_eV": -1.049, "rigid_work_of_separation_J_per_m2": 2.082, "spacing_between_outer_planes_A": 2.211}, "largest_force_eV_per_A": 0.013, "structure_from_learned_potential": {"cell_A": [[8.056, 0.0, 0.0], [-4.028, 6.976, 0.0], [0.0, 0.0, 31.703]], "symbols": ["Se", "In", "Se", "In", "Se", "Se", "In", "Se", "In", "Se", "Se", "In", "Se", "In", "Se", "Se", "In", "Se", "In", "Se", "Ru", "Ru", "Ru", "Ru", "Ru", "Ru", "Ru", "Ru", "Ru", "Ru", "Ru", "Ru", "Ru", "Ru", "Ru", "Ru", "Ru", "Ru", "Ru", "Ru", "Ru", "Ru", "Ru", "Ru", "Ru", "Ru", "Ru", "Ru", "Ru", "Ru", "Ru", "Ru", "Ru", "Ru", "Ru", "Ru", "Ru", "Ru", "Ru", "Ru", "Ru", "Ru", "Ru", "Ru", "Ru"], "positions_A": [[1.334, 4.669, 24.704], [1.332, 7.009, 23.506], [1.358, 6.98, 20.938], [3.341, 5.831, 19.31], [1.351, 4.646, 17.622], [-0.694, 8.178, 24.696], [-0.695, 10.493, 23.446], [-0.697, 10.449, 20.885], [1.347, 9.27, 19.308], [-0.68, 8.154, 17.621], [5.363, 4.679, 24.646], [5.362, 7.017, 23.442], [5.378, 7.025, 20.879], [7.423, 5.836, 19.312], [5.38, 4.655, 17.91], [3.364, 8.175, 24.695], [3.361, 10.49, 23.445], [3.391, 10.454, 20.884], [5.375, 9.312, 19.215], [3.378, 8.156, 17.623], [5.372, -0.0, 15.426], [4.024, 2.317, 15.443], [2.692, 0.009, 15.443], [2.678, 4.65, 15.442], [1.346, 2.325, 15.414], [-0.002, 0.009, 15.443], [0.013, 4.65, 15.444], [6.723, 2.317, 15.444], [5.375, 4.652, 15.502], [0.0, 6.201, 13.386], [2.685, 1.55, 13.386], [-2.685, 6.201, 13.386], [1.343, 3.876, 13.386], [0.0, 1.55, 13.386], [2.685, 6.201, 13.386], [-1.343, 3.876, 13.386], [5.37, 1.55, 13.386], [4.028, 3.876, 13.386], [5.37, 0.0, 11.221], [4.028, 2.326, 11.221], [2.685, 0.0, 11.221], [2.685, 4.651, 11.221], [1.343, 2.326, 11.221], [0.0, 0.0, 11.221], [0.0, 4.651, 11.221], [6.713, 2.326, 11.221], [5.37, 4.651, 11.221], [0.0, 6.201, 9.062], [2.685, 1.55, 9.062], [-2.685, 6.201, 9.062], [1.343, 3.876, 9.062], [0.0, 1.55, 9.062], [2.685, 6.201, 9.062], [-1.343, 3.876, 9.062], [5.37, 1.55, 9.062], [4.028, 3.876, 9.062], [5.37, 0.0, 7.0], [4.028, 2.326, 7.0], [2.685, 0.0, 7.0], [2.685, 4.651, 7.0], [1.343, 2.326, 7.0], [0.0, 0.0, 7.0], [0.0, 4.651, 7.0], [6.713, 2.326, 7.0], [5.37, 4.651, 7.0]]}, "structure_after_dft": {"cell_A": [[8.056, 0.0, 0.0], [-4.028, 6.976, 0.0], [0.0, 0.0, 31.703]], "symbols": ["Se", "In", "Se", "In", "Se", "Se", "In", "Se", "In", "Se", "Se", "In", "Se", "In", "Se", "Se", "In", "Se", "In", "Se", "Ru", "Ru", "Ru", "Ru", "Ru", "Ru", "Ru", "Ru", "Ru", "Ru", "Ru", "Ru", "Ru", "Ru", "Ru", "Ru", "Ru", "Ru", "Ru", "Ru", "Ru", "Ru", "Ru", "Ru", "Ru", "Ru", "Ru", "Ru", "Ru", "Ru", "Ru", "Ru", "Ru", "Ru", "Ru", "Ru", "Ru", "Ru", "Ru", "Ru", "Ru", "Ru", "Ru", "Ru", "Ru"], "positions_A": [[1.339, 4.646, 24.687], [1.336, 7.003, 23.519], [1.356, 6.992, 20.975], [3.342, 5.853, 19.324], [1.348, 4.694, 17.576], [-0.704, 8.183, 24.685], [-0.692, 10.483, 23.406], [-0.68, 10.469, 20.855], [1.358, 9.276, 19.317], [-0.658, 8.145, 17.576], [5.367, 4.678, 24.601], [5.367, 7.021, 23.405], [5.38, 7.042, 20.853], [7.42, 5.847, 19.34], [5.382, 4.664, 17.866], [3.38, 8.181, 24.682], [3.369, 10.483, 23.406], [3.399, 10.46, 20.855], [5.395, 9.337, 19.168], [3.384, 8.162, 17.573], [5.37, -0.002, 15.441], [4.021, 2.321, 15.433], [2.686, 0.011, 15.434], [2.677, 4.647, 15.433], [1.341, 2.324, 15.422], [-0.001, 0.009, 15.434], [0.01, 4.646, 15.434], [6.72, 2.32, 15.433], [5.371, 4.652, 15.465], [0.0, 6.201, 13.384], [2.685, 1.55, 13.384], [-2.685, 6.201, 13.384], [1.343, 3.876, 13.384], [0.0, 1.55, 13.384], [2.685, 6.201, 13.384], [-1.343, 3.876, 13.384], [5.37, 1.55, 13.384], [4.028, 3.876, 13.384], [5.37, 0.0, 11.234], [4.028, 2.326, 11.234], [2.685, 0.0, 11.234], [2.685, 4.651, 11.234], [1.343, 2.326, 11.234], [0.0, 0.0, 11.234], [0.0, 4.651, 11.234], [6.713, 2.326, 11.234], [5.37, 4.651, 11.234], [0.0, 6.201, 9.082], [2.685, 1.55, 9.082], [-2.685, 6.201, 9.082], [1.343, 3.876, 9.082], [0.0, 1.55, 9.082], [2.685, 6.201, 9.082], [-1.343, 3.876, 9.082], [5.37, 1.55, 9.082], [4.028, 3.876, 9.082], [5.37, 0.0, 7.028], [4.028, 2.326, 7.028], [2.685, 0.0, 7.028], [2.685, 4.651, 7.028], [1.343, 2.326, 7.028], [0.0, 0.0, 7.028], [0.0, 4.651, 7.028], [6.713, 2.326, 7.028], [5.37, 4.651, 7.028]]}}, {"contact_thickness": "6 planes", "contact_strains": [-0.0041, -0.0041], "area_A2": 56.2, "weight": 0.5, "values": {"electron_barrier_eV": -0.328, "hole_barrier_eV": 1.866, "work_function_of_slab_underside_eV": 5.21, "vacuum_level_change_on_adding_sheet_eV": -1.14, "rigid_work_of_separation_J_per_m2": 2.056, "spacing_between_outer_planes_A": 2.228}, "largest_force_eV_per_A": 0.011, "structure_from_learned_potential": {"cell_A": [[8.056, 0.0, 0.0], [-4.028, 6.976, 0.0], [0.0, 0.0, 33.842]], "symbols": ["Se", "In", "Se", "In", "Se", "Se", "In", "Se", "In", "Se", "Se", "In", "Se", "In", "Se", "Se", "In", "Se", "In", "Se", "Ru", "Ru", "Ru", "Ru", "Ru", "Ru", "Ru", "Ru", "Ru", "Ru", "Ru", "Ru", "Ru", "Ru", "Ru", "Ru", "Ru", "Ru", "Ru", "Ru", "Ru", "Ru", "Ru", "Ru", "Ru", "Ru", "Ru", "Ru", "Ru", "Ru", "Ru", "Ru", "Ru", "Ru", "Ru", "Ru", "Ru", "Ru", "Ru", "Ru", "Ru", "Ru", "Ru", "Ru", "Ru", "Ru", "Ru", "Ru", "Ru", "Ru", "Ru", "Ru", "Ru", "Ru"], "positions_A": [[4.061, 2.354, 26.783], [4.063, 4.693, 25.582], [4.044, 4.694, 23.02], [6.078, 3.496, 21.449], [4.032, 2.325, 20.052], [2.062, 5.85, 26.835], [2.057, 8.164, 25.583], [2.064, 8.119, 23.022], [4.048, 6.975, 21.354], [2.042, 5.831, 19.765], [8.089, 2.337, 26.841], [8.092, 4.677, 25.647], [8.064, 4.655, 23.079], [10.048, 3.512, 21.45], [8.066, 2.31, 19.764], [6.066, 5.844, 26.842], [6.062, 8.156, 25.589], [6.021, 8.129, 23.028], [8.065, 6.946, 21.457], [6.049, 5.818, 19.763], [5.381, -0.008, 17.586], [4.032, 2.326, 17.644], [2.682, -0.009, 17.585], [2.684, 4.659, 17.585], [1.336, 2.324, 17.583], [0.004, -0.001, 17.558], [0.002, 4.651, 17.57], [6.726, 2.324, 17.586], [5.378, 4.659, 17.585], [0.0, 6.201, 15.53], [2.685, 1.55, 15.53], [-2.685, 6.201, 15.53], [1.343, 3.876, 15.53], [0.0, 1.55, 15.53], [2.685, 6.201, 15.53], [-1.343, 3.876, 15.53], [5.37, 1.55, 15.53], [4.028, 3.876, 15.53], [5.37, 0.0, 13.357], [4.028, 2.326, 13.357], [2.685, 0.0, 13.357], [2.685, 4.651, 13.357], [1.343, 2.326, 13.357], [0.0, 0.0, 13.357], [0.0, 4.651, 13.357], [6.713, 2.326, 13.357], [5.37, 4.651, 13.357], [0.0, 6.201, 11.229], [2.685, 1.55, 11.229], [-2.685, 6.201, 11.229], [1.343, 3.876, 11.229], [0.0, 1.55, 11.229], [2.685, 6.201, 11.229], [-1.343, 3.876, 11.229], [5.37, 1.55, 11.229], [4.028, 3.876, 11.229], [5.37, 0.0, 9.061], [4.028, 2.326, 9.061], [2.685, 0.0, 9.061], [2.685, 4.651, 9.061], [1.343, 2.326, 9.061], [0.0, 0.0, 9.061], [0.0, 4.651, 9.061], [6.713, 2.326, 9.061], [5.37, 4.651, 9.061], [0.0, 6.201, 7.0], [2.685, 1.55, 7.0], [-2.685, 6.201, 7.0], [1.343, 3.876, 7.0], [0.0, 1.55, 7.0], [2.685, 6.201, 7.0], [-1.343, 3.876, 7.0], [5.37, 1.55, 7.0], [4.028, 3.876, 7.0]]}, "structure_after_dft": {"cell_A": [[8.056, 0.0, 0.0], [-4.028, 6.976, 0.0], [0.0, 0.0, 33.842]], "symbols": ["Se", "In", "Se", "In", "Se", "Se", "In", "Se", "In", "Se", "Se", "In", "Se", "In", "Se", "Se", "In", "Se", "In", "Se", "Ru", "Ru", "Ru", "Ru", "Ru", "Ru", "Ru", "Ru", "Ru", "Ru", "Ru", "Ru", "Ru", "Ru", "Ru", "Ru", "Ru", "Ru", "Ru", "Ru", "Ru", "Ru", "Ru", "Ru", "Ru", "Ru", "Ru", "Ru", "Ru", "Ru", "Ru", "Ru", "Ru", "Ru", "Ru", "Ru", "Ru", "Ru", "Ru", "Ru", "Ru", "Ru", "Ru", "Ru", "Ru", "Ru", "Ru", "Ru", "Ru", "Ru", "Ru", "Ru", "Ru", "Ru"], "positions_A": [[4.058, 2.348, 26.752], [4.058, 4.683, 25.54], [4.048, 4.714, 22.989], [6.08, 3.509, 21.484], [4.044, 2.334, 20.001], [2.068, 5.85, 26.81], [2.052, 8.157, 25.54], [2.08, 8.123, 22.989], [4.071, 6.999, 21.268], [2.037, 5.826, 19.721], [8.084, 2.316, 26.815], [8.082, 4.672, 25.652], [8.075, 4.662, 23.108], [10.064, 3.522, 21.467], [8.07, 2.375, 19.724], [6.043, 5.851, 26.815], [6.062, 8.156, 25.542], [6.038, 8.136, 22.991], [8.084, 6.954, 21.468], [6.094, 5.799, 19.724], [5.383, -0.008, 17.562], [4.029, 2.326, 17.6], [2.674, -0.007, 17.561], [2.685, 4.665, 17.562], [1.33, 2.319, 17.561], [-0.002, -0.001, 17.535], [-0.002, 4.65, 17.567], [6.727, 2.318, 17.563], [5.371, 4.667, 17.563], [0.0, 6.201, 15.519], [2.685, 1.55, 15.519], [-2.685, 6.201, 15.519], [1.343, 3.876, 15.519], [0.0, 1.55, 15.519], [2.685, 6.201, 15.519], [-1.343, 3.876, 15.519], [5.37, 1.55, 15.519], [4.028, 3.876, 15.519], [5.37, 0.0, 13.387], [4.028, 2.326, 13.387], [2.685, 0.0, 13.387], [2.685, 4.651, 13.387], [1.343, 2.326, 13.387], [0.0, 0.0, 13.387], [0.0, 4.651, 13.387], [6.713, 2.326, 13.387], [5.37, 4.651, 13.387], [0.0, 6.201, 11.215], [2.685, 1.55, 11.215], [-2.685, 6.201, 11.215], [1.343, 3.876, 11.215], [0.0, 1.55, 11.215], [2.685, 6.201, 11.215], [-1.343, 3.876, 11.215], [5.37, 1.55, 11.215], [4.028, 3.876, 11.215], [5.37, 0.0, 9.094], [4.028, 2.326, 9.094], [2.685, 0.0, 9.094], [2.685, 4.651, 9.094], [1.343, 2.326, 9.094], [0.0, 0.0, 9.094], [0.0, 4.651, 9.094], [6.713, 2.326, 9.094], [5.37, 4.651, 9.094], [0.0, 6.201, 7.039], [2.685, 1.55, 7.039], [-2.685, 6.201, 7.039], [1.343, 3.876, 7.039], [0.0, 1.55, 7.039], [2.685, 6.201, 7.039], [-1.343, 3.876, 7.039], [5.37, 1.55, 7.039], [4.028, 3.876, 7.039]]}}], "notes_on_the_results": {"notes": ["the sheet is polar, so its ionisation energy and affinity are those of the side that faces the contact; on the free sheet's far side the vacuum level differs from that side's by −1.36 eV, in r²SCAN", "in the slab's own method the sheet's conduction edge lies at −0.45 eV from the Fermi level, so with 0.1 eV of smearing electrons enter that band and hold the Fermi level there; the electron barrier uses HSE06's edge with its spin–orbit shift, which lies at +0.13 eV from that one", "the sheet is bound by over 2 J/m², so mixed states probably fill its gap, and the barriers only say where the free sheet's edges would lie"]}, "run_times": ["starting structure from the learned potential PET-MAD, 2 runs (65 to 74 atoms): 47 to 49 s each on 16 vCPUs (Intel Xeon).", "r²SCAN+rVV10 relaxation in our DFT code, 2 runs (65 to 74 atoms): 336 to 729 s each on 16 vCPUs (AMD EPYC).", "r²SCAN+rVV10 single point in our DFT code (65 atoms): 689 s on 16 vCPUs (Intel Xeon).", "r²SCAN+rVV10 single points on the whole and its two parts in our DFT code, 2 runs (65 to 74 atoms): 158 to 199 s each on 16 vCPUs (AMD EPYC).", "r²SCAN+rVV10 single point in our DFT code (74 atoms): 186 s on 60 vCPUs (AMD EPYC)."]}